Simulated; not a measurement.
{"film": "amorphous In–Ge oxide (In:Ge = 5:1)", "defect": "one added H", "series": "Added H atoms in amorphous In–Ge oxide (In:Ge = 5:1), from site to site", "method": "Plane-wave PAW DFT in our DFT code, at the one k-point (¼, ¼, ¼) and at the film's own fixed lattice. r²SCAN found the structures, with the middle of a smooth cutoff at 330 eV in the searches and then at 540 eV. HSE06, DD-PBE0 and HISS are single points at those structures, at 510 eV. DD-PBE0 has 1/ε∞ = 0.26 of exact exchange, by the film's calculated ε∞, and HISS is a double range-separated hybrid. An even number of electrons was relaxed without spin, and then tested for a lower magnetic state in r²SCAN, but in the hybrids only at saddles with a narrow gap. \"HSE06, relaxed\" is no single point, but has each structure converged again in HSE06. At each charge DFT relaxed starting structures about the site, and for a full shell that stayed there a learned potential proposed more. The lowest form at the site was taken, which needn't be the lowest in the cell. Where hops were searched, it then settled, step by step, into any lower minimum that it reaches with its electrons kept, either over less than 0.2 eV or, if that minimum is no hop away, by a way no higher than its lowest hop. Values are for the settled form unless they say otherwise. H was searched throughout one sphere, of radius 3.5 Å about an O, so its forms lie at different places. At +1 it's a hydroxyl. At −1 it was searched as H⁻ on metal, and separately as a hydroxyl beside two electrons that metals trap within 4.2 Å of the H, and a level takes the lower of those in each method unless it says otherwise. That second search mostly began by drawing two metals together as the O between them made way, or by making room for a lone pair on any Sn, Sb or Ge. It had no learned potential, hops or settling, so how fast its form arises is unknown, and charge 0 wasn't started from it. A formation energy has the Fermi level at the conduction edge, counts O from ½O₂ and H from ½H₂ at rest, and has Kumagai and Oba's correction for a charge's images. A level (q/q′) is the Fermi level at which those charges tie. Levels are counted from the same method's conduction edge in the perfect cell, with its atoms at rest, so a negative one is in the gap and a positive one in the band. That edge is at Γ, from a 2×2×2 mesh. Electrons that spread over more than a quarter of the atoms are the band's, and give no value. Atoms' shares and charges, lengths and harmonic wavenumbers are r²SCAN's. A free energy adds the ideal gas and three modes for each atom that comes or goes, and no other change in the film's vibrations or edges. To see whether the glass itself had relaxed, each full shell's form was undone, with any missing O put back in the best of up to 25 holes. A form one hop away wasn't, and may include such a gain. It's the end of one of the lowest few hops, and others may end lower. A metal counts as bonded to O and to H within 2.65 and 2.45 Å for In and 2.35 and 2.1 Å for Ge. A bond to O is broken or made if it passes that by 0.15 Å on both sides. Coordinates are in Å from the O, the vacant site, the H or the middle of two H.", "film's_making": "The film is modelled by 6 cubic and periodic cells of 155 atoms, with no surface and no hydrogen of their own. They're fully oxidised (In at +3, Ge at +4), so no cation dopes them, and they have no carriers. A learned potential cooled each from a melt, at 30 K/ps from 1,900 to 700 K, at no pressure. Its cations began mixed at random, and cells so small can't show whether they would separate. 1 more of this film's cells was dropped for beginning to crystallise. r²SCAN relaxed the cells to zero pressure, though a cube keeps a shear stress, mostly of 1 to 2 GPa, and aged them: it put a vacancy (neutral, and +2) or a proton at each O, or a hydride beside each metal atom, relaxed, undid that and relaxed again, and kept forms that were over 0.04 eV lower with no O–O or metal–metal bond. A wider search can still find lower ones. A sputtered or ALD film isn't made so, and its structure may differ.", "known_errors": "A random sample of defects was repeated, across some tens of amorphous oxides of In or Sn with various other cations. At the same structures, 34 r²SCAN levels differed in VASP by 0.03 eV, and 70 formation energies by 0.05 (root mean squares; 2 and 4% of the gap). From each method's conduction edge, 136 levels lay on average 0.53 eV higher in r²SCAN than in the RPA with G₀W₀'s edge, and 0.38 higher in HSE06 (20 and 14% of G₀W₀'s gap). DD-PBE0's and HISS's differed from the RPA's by 2 and 4% of it (root mean squares), though their gaps are 19 and 23% wider. None of those was a one-electron level, or that of a hydroxyl's own search. At 16 sites in ten oxides with other cations than In, Ga and Zn, about 50% more starts were added to r²SCAN's search for a hydroxyl at −1. Fourteen kept their energy within 0.05 eV. One came out 0.09 eV higher, and one 0.74 lower, which lowers its level by about a third of r²SCAN's gap. The following tests are of the same methods in amorphous In–Ga–Zn oxides. At 34 sites r²SCAN's search was repeated with twice the effort and another seed. Of their 60 forms, 49 kept their energy within 0.05 eV. Seven came out lower, by up to 0.4 eV (about 30% of r²SCAN's gap), and four higher, by up to 0.75. Forms in five compositions were relaxed again in cells eight times as large, in r²SCAN at the lower cutoff and with no new search. Some bare vacancies then gave their electrons to the band, and fell by 0.4 to 1.5 eV (30% of r²SCAN's gap or more), so the small cell can hold forms that a film wouldn't. They were all three neutral ones whose filled level lay within 0.3 eV of the conduction edge, three of 13 from there to 0.7, and seven of nine at +1 within 0.6, but none of 13 deeper forms. With electrons kept at the defect, 39 levels moved by 0.05 eV (root mean square; 4% of that gap), and 81 formation energies by 0.06, but 20 others, in which more than five atoms move over 0.5 Å, by 0.18 (15%). Those tests were made before the hydroxyl was searched at −1. With about twice the starts its energy stayed within 0.05 eV at 17 of 24 sites, fell at six, by up to 0.3 eV (about 25% of r²SCAN's gap), and rose at one, by 0.4. A site then also starts from the whole cell's other minima, which lowered about one in eight, by a median of 0.3 eV and up to 1.2. Others may be missed by as much. In cells eight times as large, 20 forms with two electrons trapped beside one H were relaxed again too. Five of the nine whose filled level lay over r²SCAN's conduction edge or within 0.3 eV of it gave them to the band, but none of 11 deeper ones. With their electrons kept, their levels moved by 0.05 eV (root mean square; 3% of r²SCAN's gap). With the hydroxyl, 13 r²SCAN levels differed in VASP by 0.02 eV (2% of the gap), and 11 lay on average 0.57 eV over the RPA's, HSE06's 0.36 over, DD-PBE0's 0.04 under and HISS's 0.06 over (19, 12, 1 and 2% of G₀W₀'s gap). The correction for images puts its whole charge at the H, which by a model of two point charges lowers its level by about 0.02 eV.", "lab_check": "Nothing that this method gives for defects in this film has been checked against measurements. Against six measured amorphous oxides with Sn or Mg, HSE06's gaps were on average 31% too narrow, and HISS's and DD-PBE0's 12 and 15% off (root mean squares). What follows is of the same method in oxides of In, Ga and Zn alone. We found no measured thermodynamic level or formation energy of this defect in an amorphous film, so those and their trends with composition are unchecked. r²SCAN and HSE06 make H a shallow donor in crystalline ZnO, In₂O₃ and β-Ga₂O₃, as H or muonium is observed to be, while DD-PBE0 and HISS put its (+1/−1) level 0.3 eV under β-Ga₂O₃'s conduction edge. In dense amorphous InGaZnO₄ each method makes the lowest H⁺ stabler than the lowest H⁻ up to the conduction edge, in all eight cells, and in HSE06 no neutral atom was stable at any of 58 sites, as measured carriers and muons imply. A hydroxyl beside two trapped electrons, which was searched after that check, is stabler than the cell's lowest H⁺ at the edge in one of them in DD-PBE0 and HISS, and in none in r²SCAN or HSE06. With no bar set, H⁻'s filled level there (at the 50 or so sites where it stood out from the valence band) was on average 27% shallower in HSE06 than a measured state that grows with H but may be OH's, and 3 to 6% deeper in HISS and DD-PBE0. Five of hydrogen's harmonic wavenumbers in crystalline ZnO and In₂O₃ were 5.3% from measured ones in r²SCAN (root mean square, with the stretches' anharmonicity taken out), which just misses our bar of 5%. HSE06's gap of amorphous InGaZnO₄ is 21% under measured ones, and DD-PBE0's and HISS's are 8 to 9% over.", "cell": {"atoms": "In50 Ge10 O95", "side_Å": 12.77, "film's_density_g/cm³": 6.45}, "site": "cell 5, site 71, an O that was chosen at random, apart from its cell's others", "cell's_gap_eV": {"r²SCAN": 1.22, "HSE06": 2.17, "DD-PBE0": 2.96, "HISS": 3.09, "HSE06, relaxed": 2.23}, "calculated_static_permittivity_in_the_correction": 15.0, "charges": [{"charge": "+1", "starting_structures": "55, of which 11 went to another place or bonding", "hydrogen_is": "a hydroxyl", "hydrogen": [{"nearest_O_Å": 0.965, "next_O_Å": 2.56, "between_those_O_Å": 2.89, "nearest_O's_metals": "In at 2.16 Å (6 O), In at 2.16 Å (6 O), In at 2.45 Å (6 O)", "Bader_charge_e": 0.58}], "from_the_chosen_site_Å": 2.69, "film's_change": {"furthest_move": "In by 0.54 Å", "move_over_0.5_Å": "1 In", "bonds_broken": "1 In–O", "bonds_made": "1 In–O"}, "atoms_within_3.5_Å_xyz": "H 0.00 0.00 0.00; O 0.89 0.05 0.38; In 1.34 -2.02 0.79; O -0.77 -2.25 0.96; O -2.58 0.18 0.22; In 2.02 1.53 -0.72; O 0.06 2.57 -0.61; In -1.75 2.15 0.54; O -0.80 1.50 2.28; O 1.74 0.23 -2.40; O 1.12 -2.55 -1.21; In 1.22 0.89 2.65; O -1.69 -1.41 -2.27; Ge -2.92 -1.02 -1.09; In -2.46 -1.43 1.86; O 2.10 -1.01 2.51", "H's_wavenumbers_cm⁻¹": [3757, 849, 601], "formation_energy_eV": {"r²SCAN": -1.61, "HSE06": -1.45, "DD-PBE0": -1.12, "HISS": -1.15, "HSE06, relaxed": -1.39}, "of_which_the_images'_correction_in_r²SCAN_eV": 0.1, "to_add_for_a_free_energy_eV": {"for its H, against 0.05 bar of H₂": {"100 °C": 0.44}}}, {"charge": "0", "searched_without": "any start from the hydroxyl beside trapped electrons, which with one electron may be a form too, and the lowest", "starting_structures": "2, of which 1 trapped their charge elsewhere in the film and 1 gave electrons to the conduction band", "no_form": "r²SCAN found none here, and the hybrids weren't tried."}, {"charge": "−1", "searched_as": "H⁻ on metal", "starting_structures": "45, of which 8 went to another place or bonding and 16 gave electrons to the conduction band", "hydrogen_is": "H on metal", "hydrogen": [{"nearest_O_Å": 2.4, "its_metals": "Ge at 1.53 Å (4 O)", "Bader_charge_e": -0.31}], "from_the_chosen_site_Å": 3.25, "film's_change": {"furthest_move": "O by 0.85 Å", "move_over_0.5_Å": "2 O and 3 In", "bonds_broken": "3 In–O", "bonds_made": "2 In–O"}, "atoms_within_3.5_Å_xyz": "H 0.00 0.00 0.00; Ge -1.36 -0.70 -0.10; O -1.69 0.61 1.60; O -0.77 -1.76 -1.52; In -0.34 2.27 1.58; O 2.27 0.44 1.57; O 0.58 -1.91 2.14; O -2.77 -0.13 -1.02; O -2.00 -1.93 1.01; O -1.13 1.28 -2.53; O 2.37 -2.11 -0.21; O 1.43 2.88 0.46; In 0.74 -3.11 -0.81; In -1.15 -1.09 2.91; O -1.30 3.11 -0.11; In -2.65 1.93 -1.11; O 3.17 0.51 -1.37", "H's_wavenumbers_cm⁻¹": [2027, 984, 564], "highest_filled_Kohn–Sham_level_with_over_8%_on_H,_where_near_or_over_the_valence_edge_eV": {"HISS": -3.05}, "formation_energy_eV": {"r²SCAN": 1.62, "HSE06": 1.49, "DD-PBE0": 1.14, "HISS": 1.04, "HSE06, relaxed": 1.47}, "of_which_the_images'_correction_in_r²SCAN_eV": 0.11, "a_lower_form_one_hop_away": {"hop": "from H on metal to a hydroxyl", "barrier_in_r²SCAN_eV": 0.74, "formation_energy_eV": {"r²SCAN": 0.45, "HSE06": 0.33, "DD-PBE0": -0.02, "HISS": -0.03, "HSE06, relaxed": 0.3}}, "to_add_for_a_free_energy_eV": {"for its H, against 0.05 bar of H₂": {"100 °C": 0.34}}}, {"charge": "−1", "searched_as": "a hydroxyl beside two trapped electrons", "starting_structures": "109, of which 10 went to another place or bonding, 65 gave electrons to the conduction band and 5 trapped their charge elsewhere in the film", "hydrogen_is": "a hydroxyl", "hydrogen": [{"nearest_O_Å": 1.005, "next_O_Å": 1.55, "between_those_O_Å": 2.5, "nearest_O's_metals": "In at 2.22 Å (6 O), In at 2.27 Å (6 O), In at 2.32 Å (6 O)", "Bader_charge_e": 0.62}], "trapped_electrons": {"of_the_highest_filled_level": "Ge with 3 O has 25% (and gains 0.98 e), In with 5 O has 7% (and gains 0.19 e)", "closest_of_those_metals": "Ge–In at 2.70 Å, against 3.34 in the perfect film"}, "from_the_chosen_site_Å": 3.24, "film's_change": {"furthest_move": "O by 3.21 Å", "move_over_0.5_Å": "6 O and 2 In", "bonds_broken": "4 In–O and 1 Ge–O", "bonds_made": "6 In–O"}, "atoms_within_3.5_Å_xyz": "H 0.00 0.00 0.00; O -0.68 0.73 -0.09; O 0.71 -1.31 -0.40; In 2.17 -0.13 -1.55; In -0.93 -2.15 -1.35; In -2.60 0.07 0.93; O 2.05 1.78 -0.52; In 0.14 2.80 -0.18; In -1.47 0.94 -2.25; O -1.55 -1.03 2.46; O 0.67 0.19 -3.07; In 1.88 -2.37 1.00; O -2.54 -2.04 0.17; O 0.17 2.64 1.93; O 3.19 -0.87 0.24; O -3.12 1.18 -0.78; O -2.06 -1.01 -2.62", "H's_wavenumbers_cm⁻¹": [2902, 1170, 985], "trapped_electrons'_Kohn–Sham_level_eV": {"r²SCAN": -0.56, "HSE06": -1.23, "DD-PBE0": -1.98, "HISS": -1.93, "HSE06, relaxed": -1.23}, "formation_energy_eV": {"r²SCAN": 0.51, "HSE06": 0.3, "DD-PBE0": -0.05, "HISS": -0.07, "HSE06, relaxed": 0.25}, "of_which_the_images'_correction_in_r²SCAN_eV": 0.09, "relaxed_at_+1,_in_r²SCAN_at_the_lower_cutoff": {"over_the_form_given_at_+1_eV": 0.47, "film's_furthest_atom_from_its_first_place_Å": 1.69}}], "level_(+1/−1)_from_the_conduction_edge_eV": {"r²SCAN": 1.06, "HSE06": 0.87, "DD-PBE0": 0.53, "HISS": 0.54, "HSE06, relaxed": 0.82}, "that_level_with_each_form_at_−1_eV": {"searched as H⁻ on metal": {"r²SCAN": 1.62, "HSE06": 1.47, "DD-PBE0": 1.13, "HISS": 1.09, "HSE06, relaxed": 1.43}, "searched as a hydroxyl beside two trapped electrons": {"r²SCAN": 1.06, "HSE06": 0.87, "DD-PBE0": 0.53, "HISS": 0.54, "HSE06, relaxed": 0.82}}, "that_level_with_the_lower_forms_one_hop_away_eV": {"r²SCAN": 1.03, "HSE06": 0.87, "DD-PBE0": 0.53, "HISS": 0.54, "HSE06, relaxed": 0.82}, "stable_charge_at_the_conduction_edge,_before_any_hop": {"r²SCAN": "+1", "HSE06": "+1", "DD-PBE0": "+1", "HISS": "+1", "HSE06, relaxed": "+1"}, "those_methods_agree_on_it": true, "notes": ["In the second form at −1, a start whose charge was trapped further off, and so doesn't count as this defect's, lay 0.2 eV lower in the search.", "In the second form at −1, the film doesn't go back once the defect is undone, but in r²SCAN stays 2.82 eV over where it began."], "note_on_the_runs": "A run of rough relaxations has up to four, with the time of all and the steps of the longest.", "run_times": ["rough r²SCAN relaxations of a search, in our DFT code, 61 runs (155 to 156 atoms): 59 to 2,627 s each on 4 vCPUs (AMD EPYC, AMD EPYC 9755, Intel Xeon).", "relaxations with a learned potential, and not DFT, 2 runs (156 atoms): 6 to 8 s each on one shared H100.", "r²SCAN relaxation and single point, in our DFT code, 7 runs (155 to 156 atoms): 185 to 256 s each on 8 vCPUs (AMD EPYC 9755, Intel Xeon).", "single points in HSE06, DD-PBE0, HISS, with the search for lower states, in our DFT code, 4 runs (155 to 156 atoms): 41 to 81 s each on one H100.", "HSE06 relaxation and single point, in our DFT code, 4 runs (155 to 156 atoms): 21 to 39 s each on one H100.", "r²SCAN force constants by finite differences, in our DFT code, 3 runs (156 atoms): 289 to 543 s each on 8 vCPUs (AMD EPYC 9755).", "the molecule H₂ in each method, in our DFT code (2 atoms): 46 s on one H200.", "single points in r²SCAN, HSE06, DD-PBE0, HISS, with the search for lower states, in our DFT code (155 atoms): 113 s on one H100.", "single points in HSE06, with the search for lower states, in our DFT code (155 atoms): 34 s on one H100."]}